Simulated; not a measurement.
{"formula": "ZrMn5Ga7", "space_group": "Imm2", "property": "relaxed structure and formation energy", "method": {"name": "r²SCAN", "program": "dft", "known_error": "On magnetic metals in our tests, it missed measured formation enthalpies by 0.08 eV per atom and volumes by 2% on average. Its competing phases and elements may have used any of our builds. Put on one zero, their energies agreed within 0.13 meV per atom in nine of ten, but about one magnetic run in fifty ended in another state."}, "notes": ["A learned potential took the relaxation's first steps, and DFT finished it. No distortion of lower symmetry was looked for, except any that an order of spins or orbitals brings, so the crystal may be unstable against one.", "The hull is built from a list of measured and predicted phases of these elements, in the same method. Most of those were relaxed by a learned potential and then loosely by DFT, which in a few left the potential's cell as it was.", "In our tests the cohesive energies of 22 transition metals missed by 0.4 eV per atom on average, and a compound carries its elements' errors in proportion.", "The states at the Fermi level are averaged over about 0.1 eV.", "A label such as Mn1 counts that element's sites, in the structure's order.", "The formation energy is relative to ω-Zr (lower in r²SCAN than its usual form), antiferromagnetic δ-Mn (lower in r²SCAN than its usual form) and α-Ga.", "Our list of phases has no other structure of this formula, so none was compared.", "r²SCAN can give a metal moments that are too large, or that the real one lacks, and can choose the wrong order.", "r²SCAN's large moments on Mn made several metals' volumes over 5% too large in our tests."], "caution": "Some of these results are doubtful; see the notes after them.", "structure": {"cell": {"a": 5.234, "b": 8.641, "c": 8.635}, "sites": [["Zr", "2a", 0, 0, 0], ["Mn", "2b", 0, 0.5, 0.2644], ["Mn", "8e", 0.2439, 0.2513, 0.7583], ["Ga", "2a", 0, 0, 0.3442], ["Ga", "2a", 0, 0, 0.6666], ["Ga", "2b", 0, 0.5, 0.7468], ["Ga", "4d", 0, 0.3184, 0.4983], ["Ga", "4d", 0, 0.3373, 0.0201]], "relaxed_in": "r²SCAN", "before_relaxation": {"source": "a calculated one from the Alexandria database", "space_group": "Imm2", "cell": {"a": 5.128, "b": 8.572, "c": 8.594}, "sites": [["Zr", "2a", 0, 0, 0], ["Mn", "2b", 0, 0.5, 0.2676], ["Mn", "8e", 0.2441, 0.2506, 0.7574], ["Ga", "2a", 0, 0, 0.3371], ["Ga", "2a", 0, 0, 0.677], ["Ga", "2b", 0, 0.5, 0.7403], ["Ga", "4d", 0, 0.3054, 0.4996], ["Ga", "4d", 0, 0.3352, 0.0172]]}}, "values": {"formation_energy_eV_per_atom": -0.243, "energy_above_hull_meV_per_atom": 87, "cohesive_energy_eV_per_atom": 3.45, "band_gap_eV": 0.0, "states_at_fermi_level_per_eV_per_atom": 0.43, "unenhanced_sommerfeld_coefficient_mJ_per_K2_per_mol_of_atoms": 1.02, "density_g_per_cm3": 7.26, "volume_Å3_per_atom": 15.02, "magnetic_order": "antiferromagnetic", "kind_of_order_is_decided_in_this_method": true, "net_moment_μB_per_formula_unit": 0.0, "dimensions_of_bonding": 3, "is_polar": true, "nearest_neighbours_Å": {"Mn–Ga": 2.5, "Zr–Ga": 2.88}, "neighbours": {"Zr": "10 Ga at 2.88 to 3.37 Å and 10 Mn (4 at 3.27, 2 at 3.31 and 4 at 3.37 Å)", "Mn1": "6 Ga (2 at 2.53, 2 at 2.56 and 2 at 2.75 Å), 4 Mn at 2.55 Å and 2 Zr at 3.31 Å [distorted icosahedron]", "Mn2": "7 Ga at 2.50 to 2.70 Å, 3 Mn (2 at 2.55 and 1 at 2.68 Å) and 2 Zr at 3.27 and 3.37 Å [icosahedron]", "Ga1": "4 Mn at 2.64 Å, 5 Ga (2 at 2.75, 1 at 2.78 and 2 at 3.06 Å) and 1 Zr at 2.97 Å", "Ga2": "6 Mn (4 at 2.64 and 2 at 2.75 Å), 7 Ga (1 at 2.78, 2 at 3.11 and 4 at 3.23 Å) and 1 Zr at 2.88 Å", "Ga3": "4 Mn at 2.50 Å, 6 Ga (2 at 2.66 and 4 at 2.75 Å) and 2 Zr at 3.37 Å [distorted icosahedron]", "Ga4": "5 Mn (2 at 2.54, 1 at 2.56 and 2 at 2.65 Å), 6 Ga at 2.66 to 3.14 Å and 2 Zr at 3.05 Å", "Ga5": "5 Mn (1 at 2.53, 2 at 2.57 and 2 at 2.70 Å), 6 Ga at 2.75 to 3.23 Å and 1 Zr at 2.92 Å"}, "lowest_mixture_of_other_formulas": [{"formula": "MnGa", "space_group": "P4/mmm", "share_of_atoms": 0.769, "formation_energy_eV_per_atom": -0.236, "structure_is_from": "the Materials Project"}, {"formula": "ZrGa2", "space_group": "Imma", "share_of_atoms": 0.231, "formation_energy_eV_per_atom": -0.642, "structure_is_from": "our own calculations"}], "energy_above_that_mixture_meV_per_atom": 87}, "notes_on_the_results": {"notes": ["The ZrGa₂ in the mixture lies 26 meV per atom below a measured form, which is in space group Cmmm (COD 1522709).", "The relaxed crystal is itself among the listed phases, one from Alexandria.", "A non-collinear magnetic order, of which none was calculated, is likely to be lower.", "In its magnetic order, a distortion strains the crystal by up to 0.8% and shifts atoms by up to 0.05 Å, which is averaged out in the structure that is given."]}, "run_times": {"relaxation_and_ground_state": ["The learned potential PET-OMat, first guess at the structure, which DFT may not use (13 atoms): 8 s on 4 vCPUs (AMD EPYC).", "r²SCAN single point, 2 runs (13 atoms, spin-polarised): 1.8 min (45 k-points) and 1.9 min (256 k-points, light settings) on 4 vCPUs (Intel Xeon).", "r²SCAN single point (13 atoms, 180 k-points, spin-polarised, light settings): 19 s on 16 vCPUs (AMD EPYC).", "r²SCAN relaxation, 5 runs (spin-polarised): from 1.7 min (13 atoms, 180 k-points, 6 steps) to 6.0 min (26 atoms, 90 k-points, 7 steps) on 4 vCPUs, summing to 15 min.", "r²SCAN relaxation (26 atoms, 120 k-points, spin-polarised, 7 steps): 9 s on one H100 GPU.", "r²SCAN relaxation (26 atoms, 120 k-points, spin-polarised, 7 steps): 65 s on 16 vCPUs (AMD EPYC).", "r²SCAN single point, 15 runs (light settings): from 19 s (13 atoms, 256 k-points) to 2.5 min (26 atoms, 128 k-points, spin-polarised) on 4 vCPUs, summing to 19 min.", "r²SCAN single point, 7 runs (spin-polarised): from 14 s (13 atoms, 180 k-points, light settings) to 4.2 min (26 atoms, 288 k-points) on 16 vCPUs, summing to 7.5 min.", "r²SCAN single point with band energies (26 atoms, 288 k-points, bands at 191 k-points, spin-polarised): 2.5 min on 16 vCPUs (AMD EPYC).", "Together these used 5.5 vCPU-hours and 9 s of an H100."]}}